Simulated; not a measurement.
{"formula": "Mg2HgSe3", "space_group": "Cc", "property": "point defect", "of": {"defect": "Li on Hg's site"}, "method": {"name": "HSE06 supercell at one k-point, with the atoms held where r²SCAN+rVV10 left them after a search in PBEsol, and corrected for its size", "program": "VASP 6.6.1, with our DFT code for the band gap and the permittivities, and pydefect 0.10.1 for the correction", "known_error": "Only two deep acceptors' levels were checked, which were 0.06 and 0.13 eV deeper than measured; it binds localised holes less deeply than our study in r²SCAN, by up to 2 eV in the widest gaps."}, "notes": ["Charges from +1 to −1 were calculated, in a supercell of 48 atoms whose images lie 11.2 Å apart. There, at one mean-value k-point, away from Γ, VASP relaxed nine defect structures with PBEsol, and then, with r²SCAN+rVV10, the best at each charge that the defect held. A relaxation stops, often at its first step in the second functional, once it is predicted to gain under 4 meV more in the first or 8 meV in the second, and that gain is counted. One that runs out of steps may have up to 50 meV left. The size correction (after Kumagai and Oba) uses a static permittivity of 9.6 to 10.8 by axis.", "This Li has no valence electron left to give once the defect's charge is −1, so at +1 the further holes are on the host's atoms. Only the nearest neighbours are listed, so longer bonds may be left out.", "The remaining notes are on the crystal's structure and ground state.", "The gap in r²SCAN+rVV10 is typically 20 to 30% too narrow, by our tests."], "caution": "Some of these results are doubtful; see the notes after them.", "structure": {"cell": {"a": 7.337, "b": 12.709, "c": 7.361, "beta": 109.6}, "sites": [["Mg", "4a", 0, 0.0821, 0], ["Mg", "4a", 0.0043, 0.2491, 0.5003], ["Hg", "4a", 0.0036, 0.4137, -0.0001], ["Se", "4a", 0.3707, 0.0876, 0.116], ["Se", "4a", 0.3745, 0.2571, 0.6309], ["Se", "4a", 0.3896, 0.4161, 0.1309]], "relaxed_in": "r²SCAN+rVV10", "starting_structure": "a calculated one from the Alexandria database"}, "values": {"host_band_gap_eV": 2.2, "stable_charges": null, "transition_levels": [{"charges": "+1/0", "above_valence_band_eV": null, "below_conduction_band_eV": null}, {"charges": "0/-1", "above_valence_band_eV": null, "below_conduction_band_eV": null}]}, "ground_state": {"method": "r²SCAN+rVV10", "program": "our DFT code", "energy_above_hull_meV_per_atom": 33, "magnetic_order": "none"}, "notes_on_the_results": {"notes": ["VASP then ran HSE06 on three of the defect's structures and on the perfect cell, with the atoms held. Those are the states that were stable in r²SCAN or might become so, and the hybrid hasn't tested any other charge. The valence-band top is the perfect cell's highest level, moved by r²SCAN's step from its k-point to the true top, and the gap of 2.2 eV is HSE06's by our DFT code. These values leave out spin–orbit coupling, which narrows the ground state's gap by 0.10 eV.", "As the Fermi level rises through the gap, the defect's charge seems to go from +1 to 0, then −1. (+1/0) isn't settled: at a charge of 0, the study in r²SCAN, with self-interaction taken out, traps its hole, and the hybrid binds it less than that study does, and by under 0.6 eV if at all, on a structure from that study. The charge of +1 may not be stable at all, since the state at a charge of 0 may lie lower. (0/−1) isn't settled: at a charge of 0, the study in r²SCAN, with self-interaction taken out, traps its hole, and the hybrid binds it less than that study does, and by under 0.6 eV if at all, on a structure from that study. Whatever that state's energy, the charges +1 and −1 cross 0.19 eV above the valence-band top and 2.01 eV below the conduction-band bottom, so the acceptor level is at least that deep.", "Counting from the valence-band top, the study from r²SCAN+rVV10's energies, in the same gap, has (0/−1) at 0.51 eV. That study's energy at a charge of 0 isn't plain r²SCAN's, whose self-interaction tends to spread a carrier. The trapped hole's energy is taken from its orbital, as calculated in the same structure without that carrier.", "At a charge of −1, it has 4 Se at 2.56 Å, where Hg had 4 Se at 2.67 Å. At a charge of +1, it has 4 Se at 2.42 to 2.59 Å, where Hg had 4 Se at 2.67 Å, and lies 0.6 Å off the site, and 2 Se atoms have moved 1.0 to 1.1 Å off their sites, and two Se have formed a bond of 2.41 Å.", "With self-interaction taken out, the study in r²SCAN traps a hole 0.51 eV from the valence-band top, at a charge of 0. Methods can differ by half an eV or more on such a carrier, even on one structure.", "These further numbers aren't settled. A state at a charge of 0 isn't counted, since a carrier is bound less than in r²SCAN with its self-interaction taken out. If it is counted, then by HSE06's own states, at +1, 0 and −1, (+1/0) lies 0.17 eV above the valence-band top, and (0/−1) lies 0.20 eV above the valence-band top. The energy of so spread a hole depends on the cell. At its one k-point, the perfect crystal's highest filled level lies 0.03 eV below the valence-band top, and the hole gains up to 0.10 eV by exchange with itself.", "No starting structure put a second hole into the first one's distortion, so a state with two may lie lower than any here, which would deepen its level or add one."]}, "run_times": {"this_property": ["Our DFT code, r²SCAN single point, 2 runs (12 atoms): 9 s (3×3×3 k-mesh) and 46 s (5×5×5 k-mesh) on 4 vCPUs.", "Our DFT code, r²SCAN single point with band energies, 2 runs (12 atoms, 3×3×3 k-mesh): 12 s (bands at 13 k-points) and 52 s (bands at 78 k-points) on 4 vCPUs.", "Our DFT code, HSE06 single point with band energies (12 atoms, 3×3×3 k-mesh, bands at 2 k-points): 83 s on 16 vCPUs (AMD EPYC).", "Our DFT code, r²SCAN single point with band energies (12 atoms, 4×4×4 k-mesh, bands at 4 k-points): 14 s on 4 vCPUs (AMD EPYC 9R45).", "Our DFT code, r²SCAN DFPT Γ-point phonons, permittivity and Born charges with their ground state (12 atoms, 60 k-points, further k-points of its own for the field's response): 4.9 min on 4 vCPUs (AMD EPYC 9R45).", "pydefect, finite-size charge corrections, 18 runs: 1 to 4 s each on 4 vCPUs, summing to 39 s.", "Its runs, timed or not, include those on the perfect crystal, and the semilocal search for the defect's structures."]}}